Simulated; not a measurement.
{"formula": "La5ScMg4", "space_group": "P4/mmm", "property": "plasma frequency and Fermi velocity", "method": {"name": "r²SCAN", "program": "The DFT code and BoltzTraP2 26.3.1", "known_error": "In our tests on 28 metals, its plasma frequencies missed the measured ones by 13% in the median and were mostly too high, most of all in the magnets Fe and FeSn, at 1.7 and 2.6 times the measured."}, "notes": ["BoltzTraP2 interpolated the bands from 1143 irreducible k-points. The sums over the Fermi surface are at 300 K, without spin–orbit coupling. The plasma frequency is Drude's, unscreened. All electrons are taken to have one mean free path λ, which isn't calculated. Correlations that make electrons heavier are left out.", "These are the figures of the magnetic order that is given, and can change much with that order."], "caution": "The crystal's structure or ground state is in some doubt; see the notes after the results.", "structure": {"cell": {"a": 3.951, "c": 20.218}, "sites": [["La", "1a", 0, 0, 0], ["La", "2g", 0, 0, 0.1997], ["La", "2g", 0, 0, 0.3981], ["Sc", "1d", 0.5, 0.5, 0.5], ["Mg", "2h", 0.5, 0.5, 0.0993], ["Mg", "2h", 0.5, 0.5, 0.3004]], "relaxed_in": "r²SCAN", "starting_structure": "a calculated one from the Alexandria database"}, "values": {"plasma_frequency_eV": 2.71, "rms_fermi_velocity_1e5_m_per_s": 2.99, "resistivity_times_mean_free_path_1e-16_ohm_m2": 22.4, "lowest_plasma_frequency_eV": 1.76, "highest_plasma_frequency_eV": 3.07, "resistivity_times_mean_free_path_along_best_axis_1e-16_ohm_m2": 17.4, "resistivity_times_mean_free_path_along_worst_axis_1e-16_ohm_m2": 51.4, "spin_polarisation_of_current_percent": 5}, "ground_state": {"method": "r²SCAN", "program": "dft", "energy_above_hull_meV_per_atom": 26, "magnetic_order": "ferrimagnetic", "kind_of_order_is_decided_in_this_method": false}, "notes_on_the_results": {"notes": ["The plasma frequency is 3.07 eV in the ab plane and 1.76 along c, with a root mean square of 2.71.", "The resistivity times λ is 17.4 × 10⁻¹⁶ Ω m² in the ab plane and 51.4 along c, with a harmonic mean of 22.4.", "The mean plasma frequency is 1.96 eV for the majority spin and 1.87 eV for the minority spin, which add in squares. In these sums the two spins have 0.57 and 0.42 states per eV and atom, with root-mean-square velocities of 2.85 and 3.17 × 10⁵ m/s. With one relaxation time, the current's spin polarisation is 5%, in favour of the majority spin.", "The remaining notes are on the crystal's structure and ground state.", "The magnetic order is undecided, since the lowest states are too close to rank with confidence. DFT often gives a metal weak moments that the real one lacks, so this one's may not be real."]}, "run_times": {"this_property": ["r²SCAN single point with band energies, 10 runs (10 atoms, 324 k-points, spin-polarised): from 35 s (bands at 44 k-points) to 67 s (bands at 320 k-points) on 16 vCPUs (AMD EPYC), summing to 8.4 min.", "BoltzTraP2, band interpolation and Boltzmann transport, 5 runs (10 atoms, 19 bands): from 5 s (44 irreducible k-points) to 15 s (1,143 irreducible k-points) on 4 vCPUs (AMD EPYC), summing to 37 s.", "Together these used 2.3 vCPU-hours."]}}